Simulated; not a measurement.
{"formula": "Cu2ZnSiTeS3", "space_group": "Cm", "property": "point defect", "of": {"defect": "S on Te's site"}, "method": {"name": "HSE06 supercell at one k-point, with the atoms held where r²SCAN left them after a search in PBEsol, and corrected for its size", "program": "VASP 6.6.1, with our DFT code for the band gap and the permittivities, and pydefect 0.10.1 for the correction"}, "notes": ["Charges from +2 to −2 were calculated, in a supercell of 48 atoms whose images lie 10.1 Å apart. There, at one mean-value k-point, away from Γ, VASP relaxed 16 defect structures with PBEsol, and then, with r²SCAN, the best at each charge that the defect held. A relaxation stops, often at its first step in the second functional, once it is predicted to gain under 4 meV more in the first or 8 meV in the second, and that gain is counted. One that runs out of steps may have up to 50 meV left. The size correction (after Kumagai and Oba) uses a static permittivity of 9.5 to 10.7 by axis.", "An electron that might trap itself beside it wasn't sought. Only the nearest neighbours are listed, so longer bonds may be left out.", "The remaining notes are on the crystal's structure and ground state.", "r²SCAN puts Cu's and Ag's filled d levels too high, so such a compound's gap is typically 0.6 to 1.1 eV too narrow, and can close."], "structure": {"cell": {"a": 7.723, "b": 7.565, "c": 6.612, "beta": 124.77}, "sites": [["Cu", "4b", 0, 0.2187, 0], ["Zn", "2a", 0.4912, 0, 0.46], ["Si", "2a", 0.9632, 0, 0.4617], ["Te", "2a", 0.3554, 0, 0.7403], ["S", "2a", 0.8618, 0, 0.7052], ["S", "4b", 0.3581, 0.2681, 0.2246]], "relaxed_in": "r²SCAN", "starting_structure": "a calculated one from the Open Quantum Materials Database"}, "values": {"host_band_gap_eV": 1.85, "stable_charges": [0], "transition_levels": []}, "ground_state": {"method": "r²SCAN", "program": "our DFT code", "energy_above_hull_meV_per_atom": 50, "magnetic_order": "none"}, "notes_on_the_results": {"notes": ["VASP then ran HSE06 on two of the defect's structures and on the perfect cell, with the atoms held. Those are the states that were stable in r²SCAN or might become so, and the hybrid hasn't tested any other charge. The valence-band top is the perfect cell's highest level, moved by r²SCAN's step from its k-point to the true top, and the gap of 1.8 eV is HSE06's by our DFT code. These values leave out spin–orbit coupling, which hardly changes the ground state's gap.", "The defect is neutral at every Fermi level, with no level found in the gap. No positive state was found to be stable in the gap. No negative state was found to be stable in the gap (though the crossing (0/−2) lies only 0.28 eV inside the conduction band).", "Counting from the valence-band top, the study from r²SCAN's energies, in the same gap, has no level in the gap.", "At a charge of 0, it has 1 Si at 2.19 Å, 2 Cu at 2.33 Å and 1 Zn at 2.40 Å, where Te had 1 Si at 2.49 Å, 2 Cu at 2.56 Å and 1 Zn at 2.60 Å."], "on_the_method": {"known_error": "This sort of defect wasn't checked systematically, but donors' levels deeper than 0.1 eV were 0.3 eV from measured ones on average, and anion vacancies' 0.5 eV."}}, "run_times": {"this_property": ["Our DFT code, r²SCAN single point (8 atoms, 60 k-points): 8 s on 4 vCPUs (AMD EPYC).", "Our DFT code, HSE06 single point with band energies (8 atoms, 100 k-points, bands at 3 k-points): 75 s on 16 vCPUs (AMD EPYC).", "Our DFT code, r²SCAN single point with band energies (8 atoms, 128 k-points, bands at 4 k-points): 14 s on 4 vCPUs (AMD EPYC).", "Our DFT code, r²SCAN DFPT Γ-point phonons, permittivity and Born charges with their ground state (8 atoms, 128 k-points, further k-points of its own for the field's response): 55 s on 16 vCPUs (AMD EPYC).", "pydefect, finite-size charge corrections, 15 runs: 2 s each on 4 vCPUs, summing to 30 s.", "Its runs, timed or not, include those on the perfect crystal, and the semilocal search for the defect's structures."]}}